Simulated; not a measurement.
{"formula": "Sr2FeNbO6", "space_group": "P2_1/c", "property": "lattice thermal conductivity", "of": {"temperature_K": 600}, "method": {"name": "the phonons' Boltzmann equation with three-phonon, four-phonon and isotope scattering but none by spins, and wave-like tunnelling between branches, on forces from r²SCAN+U", "program": "The DFT code, phono3py 4.13 and FourPhonon 1.3, with our own scripts for the force constants", "known_error": "In our tests near 300 K, some in PBEsol, crystals that were too anharmonic for this method or had imaginary modes came out at 0.3 to 4 times the measured value."}, "notes": ["The crystal is taken as perfectly ordered, and any mixing of its elements on one kind of site, as in a solid solution, would usually lower the conductivity, and greatly if their masses differ widely.", "The forces are those of the antiferromagnetic state that was calculated, at 0 K. Heat that the spins carry is left out, and so is their scattering of phonons. That scattering would lower the lattice's part, above all where the spins are disordered. In our test at 300 K, MnF₂, MnO and MnTe, and NiO and Fe₂O₃ with a U, came out at 0.7 to 1.4 times their measured conductivities, but Cr₂O₃ at 3.4 times.", "An element's sites are numbered in the order in which the structure lists them.", "Wavevectors q are in the reciprocal axes of the conventional cell.", "The remaining notes are on the crystal's structure and ground state.", "In our tests on oxides, the gap in r²SCAN with a U missed measured ones by 0.5 eV on average, and was about as often too wide as too narrow.", "r²SCAN+U can choose the wrong magnetic order, or give one to a crystal that really has none."], "caution": "Some of these results are doubtful; see the notes after them.", "structure": {"cell": {"a": 5.633, "b": 5.612, "c": 9.724, "beta": 125.4}, "sites": [["Sr", "4e", 0.2472, 0.0096, 0.7497], ["Fe", "2a", 0, 0, 0], ["Nb", "2d", 0.5, 0, 0.5], ["O", "4e", 0.2128, 0.2334, 0.4747], ["O", "4e", 0.2415, 0.7374, 0.4746], ["O", "4e", 0.3012, 0.0036, 0.2523]], "relaxed_in": "r²SCAN+U (U = 2.5 eV on Fe)", "starting_structure": "a calculated one from the Alexandria database"}, "values": {"conductivity_W_per_m_K": null}, "ground_state": {"method": "r²SCAN+U", "program": "dft", "energy_above_hull_meV_per_atom": 0, "magnetic_order": "antiferromagnetic"}, "notes_on_the_results": {"notes": ["The conductivity isn't settled, since at 600 K the calculated widths of its phonons are on average 8.2% of their frequencies, and we trust this perturbation theory only up to 8%. The fitted force constants give no imaginary phonon.", "The solution itself came to 2.01 W/(m K), as a mean over directions. That and the figures below may be far off, and count as no values. In our tests, crystals that were too anharmonic mostly came out at 0.4 to 0.9 times their measured conductivities, but CuI at 4 times. The force constants were fitted to the forces in 36 randomly displaced supercells, with Born charges found by perturbation theory with PBEsol+U, on the crystal as relaxed in that, with a U of 3.5 eV on Fe.", "By direction, the solution came to 2.04 W/(m K) along a, 2.14 along b and 1.93 along c, and its principal values are 1.87, 2.04 and 2.14. The lowest lies 2° from the normal to a and b.", "The heat capacity is 3.11 MJ/(m³ K). In displacements as large as classical thermal motion's, the cubic forces are 20% of the harmonic ones. The strongest bonds set that figure, which says little of a loosely held atom. Over all the modes, most of which carry little heat, the phonons' widths are on average 8.2% of their frequencies. Four-phonon collisions make 24% of the scattering of those that carry the heat.", "Half of the heat is carried by phonons below 119 cm⁻¹, and nine tenths below 366, in a spectrum that reaches 814. Half is carried by free paths of over 1.1 nm, in modes that hold 4.8% of the heat capacity. Half is carried by phonons that are faster than 2.6 km/s, and half by those that live longer than 0.55 ps. These medians follow whichever modes still carry the heat, so more scattering can raise them.", "By frequency, in steps of 50 cm⁻¹ from zero, the shares of the heat are 22, 24, 7, 17, 7, 6, 6, 5 and 2%, with 4% above 450. By branch, counted from the lowest at each wavevector, the first 6 carry 12, 22, 6, 5, 1 and 1%, and the other 54 together 54%.", "These are the 8 modes with the largest shares of the heat on this mesh of 315 wavevectors, each with its number of equivalent wavevectors, its frequency, speed and lifetime, and their joint share: branch 3 at q = (0, 1/9, 0), ×2, 47 cm⁻¹, 6.9 km/s, 4.8 ps, 3.4%; branch 2 at q = (0, 1/9, 0), ×2, 27 cm⁻¹, 4.0 km/s, 13 ps, 3.1%; branch 2 at q = (0, 0, 1/5), ×2, 34 cm⁻¹, 3.9 km/s, 8.8 ps, 2.7%; branch 2 at q = (1/7, 0, −1/5), ×2, 35 cm⁻¹, 3.9 km/s, 6.9 ps, 2.2%; branch 2 at q = (1/7, 1/9, 0), ×4, 47 cm⁻¹, 3.5 km/s, 4.2 ps, 1.7%; branch 1 at q = (1/7, 1/9, −1/5), ×4, 41 cm⁻¹, 3.4 km/s, 4.2 ps, 1.7%; branch 4 at q = (1/7, 0, 0), ×2, 76 cm⁻¹, 6.2 km/s, 2.0 ps, 1.6%; branch 2 at q = (1/7, 1/9, −1/5), ×4, 43 cm⁻¹, 3.5 km/s, 3.8 ps, 1.6%. The modes nearest Γ also stand for the longer waves that the mesh misses, so their shares, and those of the lowest frequencies, depend on the mesh. The four-phonon rates are sampled at random, so the lifetime and share of a mode that is scattered mostly that way can be far off.", "It would be 19% higher without four-phonon scattering, the same with one isotope of each element, and 1% lower by relaxation times, which treat every collision as resisting the flow. Tunnelling between modes gives 50% of it, or 1.00 W/(m K), which is left out of the shares of the heat above. Our own correction for the longest sound waves, which phono3py's mesh samples poorly, gives 5% of the conductivity. In grains of 100 nm, whose walls scatter every phonon, it is 1.95 W/(m K), or 97% as much. That includes 1.00 W/(m K) of tunnelling, which was calculated again with the walls' scattering added to the modes' widths. Of the heat in those grains, tunnelling aside, half is carried below 149 cm⁻¹ and nine tenths below 373, and the lowest three branches carry 37%. With tunnelling, the conductivity within such a grain is 1.99 W/(m K) along a, 2.04 along b and 1.88 along c. Tunnelling isn't calculated again for the mean values without four-phonon scattering and with one isotope of each element, but is held at 1.00 W/(m K).", "By the fitted force constants, the lowest optical mode at Γ is 52 cm⁻¹, with 59% of its kinetic energy on O (29% on O1 and 29% on O2) and 41% on Sr; and the lowest mode of the waves that double the cell, at q = (0, 0, 1/2), is 46 cm⁻¹, with 47% of its kinetic energy on O (23% on O2 and 23% on O1) and 44% on Sr. A mode can be low because its atoms are heavy, so these shares needn't show which atom is held most loosely.", "At 600 K its phonons are strongly damped. Heat then also shifts their frequencies, which is left out, and can change the value by a third or more.", "A separate calculation of its harmonic spectrum, by frozen waves, found no imaginary mode at its own wavevectors."]}, "run_times": {"this_property": ["Drawing of randomly displaced supercells: 4 s on 4 vCPUs (AMD EPYC).", "r²SCAN+U single point, 40 runs (spin-polarised): from 34 s (120 atoms, 4 k-points) to 1.8 min (200 atoms, 4 k-points) on 16 vCPUs (AMD EPYC), summing to 43 min.", "PBEsol+U single point (40 atoms, 16 k-points, spin-polarised): 33 s on 4 vCPUs (AMD EPYC).", "PBEsol+U single point (40 atoms, 80 k-points, spin-polarised): 28 s on 16 vCPUs (AMD EPYC).", "PBEsol+U relaxation (40 atoms, 16 k-points, spin-polarised, 7 steps): 36 s on 16 vCPUs (AMD EPYC).", "PBEsol+U single point with band energies, 4 runs (40 atoms, 80 k-points, spin-polarised): from 37 s (bands at 10 k-points) to 79 s (bands at 73 k-points) on 16 vCPUs (AMD EPYC), summing to 3.3 min.", "PBEsol+U DFPT permittivity and Born charges with their ground state (40 atoms, 32 k-points, further k-points of its own for the field's response, spin-polarised): 4.0 min on 16 vCPUs (AMD EPYC).", "phono3py and FourPhonon, phonon Boltzmann transport with three-phonon scattering and randomly sampled four-phonon processes, after a fit of force constants to given forces (20 atoms, 315 three-phonon q-points): 5.8 min on 16 vCPUs (AMD EPYC).", "Together these used 15 vCPU-hours."]}}